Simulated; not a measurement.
{"formula": "CsK3Sb2O5", "space_group": "Cm", "property": "refractive index and optical absorption", "method": {"name": "r²SCAN by independent particles, moved to HSE06's gap, without excitons, local fields, phonons or spin–orbit coupling", "program": "dft", "known_error": "In our tests on 54 crystals with direct gaps over 1.2 eV, it missed the refractive index measured below the gap by 3% on average, while Abbe numbers were about a quarter too high, and absorption near the edge was often only half the measured."}, "notes": ["If p, d or f levels of Sb form a band edge, spin–orbit coupling mixes them, which can brighten a weak or forbidden transition, though not one that parity forbids, and can shrink the spread between polarisations.", "The remaining notes are on the crystal's structure and ground state.", "The gap in r²SCAN is typically 20 to 30% too narrow, by our tests."], "values": {"refractive_index_at_long_wavelengths": 1.78, "electronic_permittivity": 3.17, "refractive_index_at_589_nm": 1.83, "refractive_index_at_589_nm_by_polarisation": {"at 15° from a": 1.78, "along b": 1.86, "at 24° from c": 1.86}, "birefringence_at_long_wavelengths": 0.07, "birefringence_at_589_nm": 0.083, "abbe_number": 20, "onset_of_direct_absorption_at_1_per_μm_eV": 4.12, "onset_above_band_gap_eV": 0.05, "onset_of_direct_absorption_at_10_per_μm_eV": 4.27, "direct_absorption_at_589_nm_per_μm": 0, "efficiency_of_an_ideal_solar_cell_0.5_μm_thick_by_direct_absorption_percent": 0.0}, "structure": {"cell": {"a": 9.821, "b": 6.639, "c": 7.769, "beta": 98.98}, "sites": [["Cs", "2a", 0, 0, 0], ["K", "2a", 0.0004, 0, 0.5076], ["K", "2a", 0.334, 0, 0.3719], ["K", "2a", 0.6615, 0, 0.6469], ["Sb", "2a", 0.3601, 0, 0.835], ["Sb", "2a", 0.6609, 0, 0.2029], ["O", "2a", 0.5579, 0, 0.9568], ["O", "4b", 0.077, 0.2806, 0.3062], ["O", "4b", 0.3776, 0.2202, 0.6812]], "relaxed_in": "r²SCAN", "starting_structure": "a calculated one from the Open Quantum Materials Database"}, "ground_state": {"method": "r²SCAN", "program": "dft", "energy_above_hull_meV_per_atom": 22, "magnetic_order": "none"}, "notes_on_the_results": {"notes": ["Every transition is moved up by 0.72 eV, which makes the least direct gap 4.10 eV, as in HSE06. The band gap in HSE06 is 4.06 eV, and without phonons nothing is absorbed between the two.", "The transition across r²SCAN's least direct gap, at Γ, is weak: its Kane energy 2|p|²/m is 0.66 eV, as a mean over polarisations. The first transition at that point whose mean Kane energy is 1 eV or more lies 1.69 eV higher.", "Some polarisation reaches 1 per μm at 4.10 eV, and at 4.23 eV all of them do, a spread of 0.14 eV. The first polarisation lies nearly perpendicular to the ab plane and the last at 13° from a, 87° apart.", "Up to 11 eV, the mean ε₂, smoothed by 0.1 eV, has 5 peaks, of which the lowest in energy and the most prominent are 3.0 at 4.5 eV, 2.4 at 6.6 eV, 2.7 at 7.6 eV and 3.2 at 8.6 eV.", "The onsets share the error of HSE06's gap. In our tests on crystals other than halides to which it gave 4 to 6 eV, HSE06 missed 14 measured band gaps by 0.4 eV on average, nearly always too narrow, and 28 edges of absorption by as much, either way."]}, "run_times": {"this_property": ["HSE06 single point with band energies (11 atoms, 30 k-points, bands at 7 k-points): 13 s on 16 vCPUs (AMD EPYC).", "r²SCAN single point with independent-particle optics (11 atoms, 72 k-points, 36-point k-mesh for the optics, 95 bands, k·p interpolation between the k-points): 51 s on 4 vCPUs (Intel Xeon).", "r²SCAN single point with independent-particle optics (11 atoms, 72 k-points, 1 k-point for the optics, 22 empty bands): 26 s on 4 vCPUs (Intel Xeon).", "Together these used 8.6 vCPU-minutes."]}}